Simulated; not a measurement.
{"formula": "Mg30CrTiO32", "space_group": "P4/mmm", "property": "orbital make-up of the electronic states", "method": {"name": "r²SCAN+U (U = 1 eV on Cr and 1.4 eV on Ti), with Löwdin's projections of the states", "program": "our DFT code", "known_error": "In our tests on eleven compounds of Cr to Ni, VASP's U, which acts on other orbitals than our DFT code's, gave the d states 1 to 9 points more of the valence edge, in one made the lowest empty state another band's, and moved the d states' centre up by up to 0.4 eV and the anion's p down by up to 0.6 in the five where those were compared, while another choice of orbitals often changes a share by 10 to 60% of itself."}, "notes": ["Our DFT code projects the states on free atoms' orbitals, made orthogonal by Löwdin's method, and our own script averages over energy, so counts and shares are approximate.", "A shell's centre is the mean energy of the middle 80% of its filled states, over all its element's atoms, and its marks are the means around their 10% and 90% points. Its count includes its share of the bonds, so a formally empty shell has one too.", "What a shell has below the lowest energy that is counted, as in the 2s bands of N, O and F, is left out, so its count can be short.", "Energies are from the valence-band top, and states are counted down to −12 eV. A shell may have gaps between its marks, so its centre is a mean and needn't be a level. Weight in a distant band can pull a mark far out, and the centre too.", "The U lowers the filled states of the shell that it acts on and raises the empty ones, so these figures depend on its size.", "The shares of the highest filled and the lowest empty state are means over any states that are degenerate with them. Those within 0.3 eV can differ, since a flatter band nearby can outweigh that state.", "The rest of the states lies in shells that aren't named, such as most elements' outer s, or in no orbital, as between the atoms. Most metals' empty p shells aren't projected on, so their neighbours' counts and shares take in part of that weight.", "The remaining notes are on the crystal's structure and ground state.", "In our tests on oxides, the gap in r²SCAN with a U missed measured ones by 0.5 eV on average, and was about as often too wide as too narrow.", "r²SCAN+U can choose the wrong magnetic order, or give one to a crystal that really has none."], "caution": "The crystal's structure or ground state is in some doubt; see the notes after the results.", "structure": {"cell": {"a": 8.418, "c": 8.496}, "sites": [["Mg", "1a", 0, 0, 0], ["Mg", "1c", 0.5, 0.5, 0], ["Mg", "2e", 0, 0.5, 0.5], ["Mg", "2f", 0, 0.5, 0], ["Mg", "4j", 0.25, 0.25, 0], ["Mg", "4k", 0.2493, 0.2493, 0.5], ["Mg", "8s", 0.249, 0, 0.2477], ["Mg", "8t", 0.2486, 0.5, 0.2486], ["Cr", "1b", 0, 0, 0.5], ["Ti", "1d", 0.5, 0.5, 0.5], ["O", "2g", 0, 0, 0.2343], ["O", "2h", 0.5, 0.5, 0.2434], ["O", "4i", 0, 0.5, 0.2499], ["O", "4l", 0.2527, 0, 0], ["O", "4m", 0.2491, 0, 0.5], ["O", "4n", 0.2496, 0.5, 0], ["O", "4o", 0.2427, 0.5, 0.5], ["O", "8r", 0.25, 0.25, 0.2506]], "relaxed_in": "r²SCAN+U (U = 1 eV on Cr and 1.4 eV on Ti)", "starting_structure": "a calculated one from the Materials Project"}, "values": {"filled_shells": {"Cr 3d": {"electrons_per_atom": 4.5, "centre_eV": -2.78, "lower_mark_eV": -6.9, "upper_mark_eV": -0.3}, "Ti 3d": {"electrons_per_atom": 2.6, "centre_eV": -1.79, "lower_mark_eV": -7.1, "upper_mark_eV": 0.0}, "O 2p": {"electrons_per_atom": 5.5, "centre_eV": -5.76, "lower_mark_eV": -7.7, "upper_mark_eV": -4.5}}, "shares_within_0.3_eV_of_the_valence_band_top_percent": {"Ti 3d": 57, "Cr 3d": 24, "O 2p": 15, "the rest": 4}, "shares_within_0.3_eV_of_the_conduction_band_bottom_percent": {"Cr 3d": 74, "O 2p": 16, "the rest": 10}, "shares_of_the_highest_filled_state_percent": {"Ti 3d": 86, "O 2p": 12, "the rest": 2}, "shares_of_the_lowest_empty_state_percent": {"Cr 3d": 74, "O 2p": 15, "Ti 3d": 1, "the rest": 10}, "other_spins_edge_below_the_valence_band_top_eV": 0.05, "other_spins_edge_above_the_conduction_band_bottom_eV": 0.16, "top_and_bottom_have_opposite_spins": true}, "ground_state": {"method": "r²SCAN+U", "program": "our DFT code", "energy_above_hull_meV_per_atom": 44, "magnetic_order": "ferrimagnetic", "kind_of_order_is_decided_in_this_method": false}, "notes_on_the_results": {"notes": ["The remaining notes are on the crystal's structure and ground state.", "The lowest calculated mixture of competing phases rests on the fitted energy of Cr, with which that metal's compounds are usually off by 0.1 eV for each of its atoms, and seldom by over 0.3. Alloys and other metal-rich compounds of Cr are left out in r²SCAN+U, and one of them might lower the mixture.", "The magnetic order is undecided, since the lowest states are too close to rank with confidence.", "The electrons with a U may settle in several states, and this is the lowest that a search found in this cell."]}, "run_times": {"this_property": ["Our DFT code, r²SCAN+U single point with density of states (64 atoms, 3×3×3 k-mesh, 7×7×7 k-mesh for the density of states, spin-polarised): 8.8 min on 16 vCPUs (Intel Xeon)."]}}